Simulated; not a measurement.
{"formula": "Rb2TlPaTe4", "space_group": "P2/m", "property": "band gap", "method": {"name": "HSE06, without phonons or spin–orbit coupling, but for the values that name the coupling", "program": "dft", "known_error": "In our three tests on gaps that end in an empty f level, HSE06 without spin–orbit coupling lay 0 to 1.1 eV above the measured optical gap."}, "notes": ["The change that spin–orbit coupling makes to the gap is from HSE06 made self-consistent with it.", "Coordinates of k are in the reciprocal axes of the conventional cell.", "The remaining notes are on the crystal's structure and ground state.", "Few compounds of Pa have been made, so a missing competing phase is likelier than usual.", "The ground state's two gaps alone don't show whether spin–orbit coupling has inverted the bands."], "values": {"band_gap_eV": 1.21, "gap_type": "indirect", "valence_top_at": "zone-boundary point k = (0.5, 0, 0)", "conduction_bottom_at": "zone-boundary point k = (0.5, 0.5, 0)", "least_direct_gap_eV": 1.46, "least_direct_gap_at": "zone-boundary point k = (0, 0.5, 0.5)", "band_gap_with_spin_orbit_eV": 0.98, "least_direct_gap_with_spin_orbit_eV": 1.26}, "structure": {"cell": {"a": 8.384, "b": 4.613, "c": 8.562, "beta": 106.89}, "sites": [["Rb", "1a", 0, 0, 0], ["Rb", "1e", 0.5, 0.5, 0], ["Tl", "1f", 0, 0.5, 0.5], ["Pa", "1g", 0.5, 0, 0.5], ["Te", "2m", 0.2735, 0, 0.7039], ["Te", "2n", 0.2911, 0.5, 0.3025]], "relaxed_in": "r²SCAN+rVV10", "starting_structure": "a calculated one from the Alexandria database"}, "ground_state": {"method": "r²SCAN+rVV10", "program": "dft", "energy_above_hull_meV_per_atom": 1, "band_gap_eV": 0.6, "band_gap_with_spin_orbit_eV": 0.34, "magnetic_order": "none"}, "run_times": {"this_property": ["HSE06 single point with band energies, 3 runs (8 atoms, bands at 6 k-points): from 56 s (12 k-points) to 3.6 min (30 k-points) on 16 vCPUs, summing to 6.2 min.", "HSE06+SOC single point with band energies (8 atoms, 30 k-points, bands at 3 k-points): 7.6 min on 32 vCPUs (Intel Xeon).", "Together these used 5.7 vCPU-hours."]}}